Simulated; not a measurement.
{"fragment": "NiCl", "formula": "NiCl", "covered_by": "Cl*, 8 in the cell, or 6.9 a nm²", "face": "NiSi(111)", "about": "Part of a network of reactions for the thermal atomic layer deposition of NiSi on itself. The slab was cut from the crystal at rev-vdW-DF2's lattice (a = 5.156, b = 3.364, c = 5.600 Å), and is 8.2 Å thick, with its lowest 57% of atoms held and Ni and Si outermost. In rev-vdW-DF2 it had the lowest surface energy, by only 1 to 3%, of 39 endings of 9 low-index faces that aren't polar, each in its smallest cell, at chemical potentials midway between those of the film's equilibria with its two neighbouring solids. In rev-vdW-DF2's tests of this slab with Cl, CO and an adatom, a finer k-mesh than the energies' moved an energy of adsorption by up to 0.01 eV (0.8%), a wider cell (where the site was the same) by 0.009 eV (0.7%), and more held layers by 0.03 eV (2.3%), where the percentages are of those energies' mean size.", "method": "Plane-wave PAW DFT in our DFT code. rev-vdW-DF2 made the structures and vibrations, from starts that learned potentials proposed, and r²SCAN+rVV10, optB88-vdW and RPBE are single points on those structures. optB88-vdW is close kin to rev-vdW-DF2, so their agreement shows little. RPBE has no dispersion, so it binds large fragments too weakly, to the slab and to each other. A star marks what is adsorbed. Energies are electronic, with no zero-point energy unless they say so. PET-MAD ran with D3 dispersion. The slab is Ni42Si48, with its lowest 51 atoms held, in a cell of 1.16 nm² by 25 Å, with a dipole correction. Its k-mesh is 2×2 shifted for structures and 3×3 shifted for energies, which are extrapolated from a Gaussian smearing of 0.2 eV. Each energy had a search for lower electronic states. rev-vdW-DF2's also tested for a magnet, and the other methods have spin only where it found one. In a bond or a structure the slab's atoms are marked (s) and the layer's (l), and z is from the slab's highest atom under the layer alone. Atoms count as bonded within 1.22 times the sum of their covalent radii plus 0.1 Å, and hollows of different stacking aren't told apart. Wavenumbers are with the slab held still, so by the reduced mass the stretch of a bond to one of its atoms is too low, by up to about half where that atom is much the lighter. The layer is held still too, so the stretch of a heavy atom's bond to one of its light atoms can be several times too low. The layer's copies are spectators, and whatever the equation names is added to them. Every structure has that same count, which stay whole on the slab but are arranged anew, and its energy is taken against the layer alone, as its own search arranged it, which needn't be the lowest way. What is added can squeeze the spectators into the rest of a small cell, which can cost more than on a wide face at this coverage. Only a metal atom that is added, bare or in a complex, may bond to spectators, and not if one of its ligands is their like. Any other bond to one counts as another species, and so as another step. Whether such a layer would form, or last at a process's temperature, isn't tested here.", "the_layer_alone_in_rev-vdW-DF2": {"copies_by_their_bonds": {"Cl to 1 Si": 6, "Cl to 1 Ni and 1 Si": 2}}, "known_errors": ["Against 9 binding energies of H, O and small molecules on Ru, Rh and Ir, derived from measurements, the mean absolute error was 0.33 eV (29% of the mean size) in rev-vdW-DF2, 0.49 (43%) in r²SCAN+rVV10, 0.33 (29%) in optB88-vdW and 0.29 (25%) in RPBE. In rev-vdW-DF2, all of them were too strong. RPBE's error is mostly that of NH₃ and two alkanes, which it binds too weakly or not at all. In rev-vdW-DF2, 7 differences between them of over 0.2 eV (0.61 on average) were 25% off, and 100% had the right sign. So rev-vdW-DF2 missed our pass mark (0.2 eV and 25%, with differences under 50% off and 85% right in sign). Trends between faces are barely tested. No measured case had a halogen, a precursor or a large ligand, or was on Mo or a compound.", "In all 26 whole reactions that were checked against tabulated enthalpies (of metal halides, carbonyls and RuO₄), all four methods put the way from the gaseous precursor to the film too far uphill, by a mean 1.6 to 1.9 eV a molecule (47% to 57% of the mean size). Their spread doesn't show this error, and how it's shared among the steps is unknown.", "That check is of clean faces. Among spectators only two values were checked, water's binding among O on Ru and CO's barrier to burning among O on Rh (with 0.44 of a layer, against the measured 0.5), and the mean absolute error was 0.18 eV (20% of the mean size) in rev-vdW-DF2, 0.33 (37%) in r²SCAN+rVV10, 0.18 (21%) in optB88-vdW and 0.27 (30%) in RPBE. These are too few for a pass.", "A lower arrangement may exist. A fragment that is no step's reactant has seldom had such a start.", "Of 161 random states and tops on covered faces, a search twice as long from another seed found one lower by over 0.1 eV for 29 (18%), by 1.12 eV at most, and only a higher one for 25. It found one for 1 of the 2 that had none.", "In 14 random cases with no spin in the narrower cells, VASP's r²SCAN+rVV10 gave the saddles' heights over their two ends within 0.008 eV of this program's on average (1.0% of their mean size), and 0.04 eV at worst."], "search": "The learned potential PET-MAD relaxed 62 starts, and then 32 changes to the lowest. Some were set aside, as it bonded to a spectator (45 starts); a spectator rose out of contact with the slab (1 start). Another learned potential relaxed the lowest again. DFT relaxed 5 of the proposed structures.", "reaction": "Ni(solid) + HCl(g) → NiCl* + 0.5 H2(g)", "its_energy_eV": {"covered": {"rev-vdW-DF2": -0.79, "r²SCAN+rVV10": -0.87, "optB88-vdW": -0.85, "RPBE": -0.36, "range": "0.51 eV, 71% of their mean size (0.08 eV without RPBE)", "signs": "agree"}, "clean": {"rev-vdW-DF2": -1.9, "r²SCAN+rVV10": -2.05, "optB88-vdW": -1.91, "RPBE": -1.61}}, "rise_from_the_clean_face_eV": {"rev-vdW-DF2": 1.11, "r²SCAN+rVV10": 1.19, "optB88-vdW": 1.06, "RPBE": 1.25, "range": "0.19 eV, 16% of their mean size (0.13 eV without RPBE)", "signs": "agree"}, "in_rev-vdW-DF2": {"bonded": "Ni to 1 Ni and 3 Si", "bonded_on_the_clean_face": "Ni to 2 Ni and 3 Si; Cl to 1 Si", "bonds_to_the_slab_Å": {"Ni1–Si(s)": [2.22, 2.25, 2.26], "Ni1–Ni(s)": [2.75]}, "own_bonds_Å": {"Ni1–Cl2": 2.09}, "bader_charge_e": -0.62, "bader_charges_e": {"Ni1": -0.16, "Cl2": -0.46}, "work_function_eV": {"the_layer_alone": 5.57, "with_it": 5.83}, "wavenumbers_cm-1": "30 76 144 155 205 406", "to_the_nearest_spectators_Å": ["Ni1–Cl(l) 3.34", "Cl2–Cl(l) 3.46", "Ni1–Cl(l) 3.87"], "structure_Å": "Ni1 0.00 0.00 0.90; Cl2 0.64 -0.09 2.89; Si(s) -1.17 -1.03 -0.73; Ni(s) -1.90 1.21 -0.67; Si(s) 0.19 1.95 -0.21; Si(s) 1.85 -0.13 -0.32; Cl(l) -0.06 3.27 1.58; Cl(l) 1.63 -3.30 2.05; Cl(l) -3.68 -0.26 2.07"}, "run_times": ["a search for a fragment's layers with the learned potential PET-MAD (106 atoms): 2,197 s on 16 vCPUs (AMD EPYC).", "anneals by molecular dynamics, and relaxations with a learned potential, and not DFT (98 atoms): 112 s on one shared H100.", "relaxations with a learned potential, and not DFT, 2 runs (98 to 100 atoms): 1 s each on one shared H100.", "rev-vdW-DF2 relaxation of a slab in our DFT code, 10 runs (98 to 100 atoms): 70 to 300 s each on 16 vCPUs (AMD EPYC, Intel Xeon).", "rev-vdW-DF2 single point on a slab in our DFT code, with a search for lower electronic states, 4 runs (98 to 100 atoms): 60 to 754 s each on 16 vCPUs (AMD EPYC, Intel Xeon).", "a search for a fragment's poses with the learned potential PET-MAD (92 atoms): 144 s on 16 vCPUs (AMD EPYC).", "a search for a fragment's poses among spectators with the learned potential PET-MAD (100 atoms): 280 s on 16 vCPUs (AMD EPYC).", "r²SCAN+rVV10 single point on a slab in our DFT code, with a search for lower electronic states, 2 runs (98 to 100 atoms): 262 to 278 s each on 16 vCPUs (AMD EPYC, Intel Xeon).", "optB88-vdW single point on a slab in our DFT code, with a search for lower electronic states, 2 runs (98 to 100 atoms): 86 to 90 s each on 16 vCPUs (AMD EPYC, Intel Xeon).", "RPBE single point on a slab in our DFT code, with a search for lower electronic states, 2 runs (98 to 100 atoms): 53 to 82 s each on 16 vCPUs (AMD EPYC, Intel Xeon).", "rev-vdW-DF2 force constants of an adsorbate by finite differences in our DFT code (100 atoms): 258 s on 16 vCPUs (Intel Xeon)."]}